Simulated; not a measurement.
{"formula": "Zr6NiAu2", "space_group": "P-62m", "property": "electric field gradients and quadrupole couplings", "method": {"name": "r²SCAN", "program": "our DFT code", "known_error": "These runs use's own PAW data, which differ from the ground state's."}, "notes": ["The gradients are for atoms at rest. Vzz is the tensor's principal value of largest size. A coupling is the size of eQVzz/h, for the isotope's tabulated quadrupole moment Q (Stone, IAEA, INDC(NDS)-0833, 2021). A site's number counts its element's sites in the structure's order.", "Spin–orbit coupling is left out, which can move the gradients at and beside Au. In our tests it moved some heavy elements' by next to nothing, and Bi's in Bi₂Se₃ by over half."], "caution": "Some of these results are doubtful; see the notes after them.", "values": {"sites": {"Zr1": {"Vzz_1e21_V_per_m2": -4.36, "asymmetry": 0.64, "isotope": "91Zr", "quadrupole_coupling_size_MHz": 18.6, "highest_NQR_line_MHz": 5.22}, "Zr2": {"Vzz_1e21_V_per_m2": 6.37, "asymmetry": 0.02, "isotope": "91Zr", "quadrupole_coupling_size_MHz": 27.1, "highest_NQR_line_MHz": 8.13}, "Ni": {"Vzz_1e21_V_per_m2": 7.96, "asymmetry": 0.0, "isotope": "61Ni", "quadrupole_coupling_size_MHz": 31.2, "highest_NQR_line_MHz": 15.6}, "Au": {"Vzz_1e21_V_per_m2": 32.8, "asymmetry": 0.0, "Vzz_axis": "along c", "isotope": "197Au", "quadrupole_coupling_size_MHz": 434, "highest_NQR_line_MHz": 217}}}, "structure": {"cell": {"a": 7.919, "c": 3.36}, "sites": [["Zr", "3f", 0.4017, 0, 0], ["Zr", "3g", 0.7536, 0, 0.5], ["Ni", "1a", 0, 0, 0], ["Au", "2d", "1/3", "2/3", 0.5]], "relaxed_in": "r²SCAN", "starting_structure": "a calculated one from the Alexandria database"}, "ground_state": {"method": "r²SCAN", "program": "our DFT code", "energy_above_hull_meV_per_atom": 61, "magnetic_order": "none"}, "notes_on_the_results": {"notes": ["By Löwdin's projections in our DFT code, Au's d orbitals hold 9.50 electrons, and dxy + dx²−y² − (dxz + dyz)/2 − dz² is −0.06, with z along the axis of Vzz. These counts move charge from anions to cations, so they compare only between sites with like neighbours, and to about 0.03 electron. A positive imbalance makes Vzz more positive, but uneven p orbitals, which aren't counted, often outweigh it.", "The gradient at Au is less sure than the known error says. Those of linear gold(I) were 11 to 38% too small, and those of square-planar gold(III) up to 1.9 mm/s off, most of all where the measured one is near zero.", "The gradient at Ni is less sure than the known error says. In our repeats of gradients over 0.3 × 10²¹ V/m² that passed our other checks, our DFT code's and VASP's sizes differed by over a quarter at 17 of 48 sites of Ni, against 4% of the sites of most other elements.", "At Zr1, Zr2 and Ni, a coarser mesh of k-points may change the gradient by up to a quarter, or by 0.04 × 10²¹ V/m² where it is small."]}, "run_times": {"this_property": ["Our DFT code, r²SCAN single point with electric field gradients (9 atoms, 2,904 k-points): 2.8 min on 4 vCPUs (Intel Xeon).", "Our DFT code, r²SCAN single point with electric field gradients on a coarser k-mesh as a check (9 atoms, 1,216 k-points): 2.3 min on 4 vCPUs (Intel Xeon).", "Our DFT code, r²SCAN single point (9 atoms, 735 k-points): 39 s on 4 vCPUs (AMD EPYC).", "Together these used 23 vCPU-minutes."]}}